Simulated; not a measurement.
{"formula": "Ti5Au6Al", "space_group": "Immm", "property": "relaxed structure and formation energy", "method": {"name": "r²SCAN", "program": "our DFT code", "known_error": "On alloys and other crystals with few anions or none in our tests, it missed measured formation enthalpies by 0.05 eV per atom and volumes by 1.5% on average. Its competing phases and elements may have used any of our builds. Put on one zero, their energies agreed within 0.13 meV per atom in nine of ten, but about one magnetic run in fifty ended in another state."}, "notes": ["A learned potential took the relaxation's first steps, and DFT finished it. No distortion of lower symmetry was looked for, except any that an order of spins or orbitals brings, so the crystal may be unstable against one.", "The values with spin–orbit coupling rest on a further run, with no atom moved and the spins started along c. All the others leave it out. In our tests on six compounds, our DFT code and VASP differed by 0.01 eV per atom on average in the coupling's effect on the formation energy.", "The hull is built from a list of measured and predicted phases of these elements, in the same method. Most of those were relaxed by a learned potential and then loosely by DFT, which in a few left the potential's cell as it was.", "In our tests the cohesive energies of 22 transition metals missed by 0.4 eV per atom on average, and a compound carries its elements' errors in proportion.", "The states at the Fermi level are averaged over about 0.1 eV.", "A label such as Ti1 counts that element's sites, in the structure's order.", "The formation energy is relative to ω-Ti (lower in r²SCAN than its usual form), fcc Au and fcc Al.", "Our list of phases has no other structure of this formula, so none was compared.", "r²SCAN can give a metal moments that are too large, or that the real one lacks, and can choose the wrong order."], "caution": "Some of these results are doubtful; see the notes after them.", "structure": {"cell": {"a": 4.459, "b": 6.823, "c": 13.322}, "sites": [["Ti", "2a", 0, 0, 0], ["Ti", "4i", 0, 0, 0.3101], ["Ti", "4j", 0.5, 0, 0.1595], ["Au", "4h", 0, 0.2231, 0.5], ["Au", "8l", 0, 0.2762, 0.1557], ["Al", "2d", 0.5, 0, 0.5]], "relaxed_in": "r²SCAN", "before_relaxation": {"source": "a calculated one from the Alexandria database", "space_group": "Immm", "cell": {"a": 4.487, "b": 6.896, "c": 13.339}, "sites": [["Ti", "2a", 0, 0, 0], ["Ti", "4i", 0, 0, 0.314], ["Ti", "4j", 0.5, 0, 0.1581], ["Au", "4h", 0, 0.2238, 0.5], ["Au", "8l", 0, 0.2722, 0.1593], ["Al", "2d", 0.5, 0, 0.5]]}}, "values": {"formation_energy_eV_per_atom": -0.451, "energy_above_hull_meV_per_atom": 49, "cohesive_energy_eV_per_atom": 4.41, "band_gap_eV": 0.0, "states_at_fermi_level_per_eV_per_atom": 0.57, "unenhanced_sommerfeld_coefficient_mJ_per_K2_per_mol_of_atoms": 1.34, "density_g_per_cm3": 11.87, "volume_Å3_per_atom": 16.89, "magnetic_order": "ferromagnetic", "kind_of_order_is_decided_in_this_method": false, "net_moment_μB_per_formula_unit": 5.0, "formation_energy_with_spin_orbit_eV_per_atom": -0.486, "band_gap_with_spin_orbit_eV": 0.0, "states_at_fermi_level_with_spin_orbit_per_eV_per_atom": 0.59, "dimensions_of_bonding": 3, "is_polar": false, "nearest_neighbours_Å": {"Au–Al": 2.58, "Ti–Au": 2.74}, "neighbours": {"Ti1": "8 Au (4 at 2.80 and 4 at 2.92 Å) and 4 Ti at 3.08 Å", "Ti2": "8 Au (4 at 2.74, 2 at 2.79 and 2 at 2.95 Å), 4 Ti (2 at 3.00 and 2 at 3.44 Å) and 2 Al at 3.37 Å", "Ti3": "8 Au (2 at 2.84, 2 at 2.90 and 4 at 2.92 Å) and 6 Ti (2 at 3.00, 2 at 3.08 and 2 at 3.44 Å)", "Au1": "2 Al at 2.70 Å, 6 Ti (2 at 2.84, 2 at 2.92 and 2 at 2.95 Å) and 5 Au (1 at 3.04 and 4 at 3.05 Å)", "Au2": "1 Al at 2.58 Å, 7 Ti at 2.74 to 2.92 Å and 3 Au at 3.05 Å", "Al": "8 Au (4 at 2.58 and 4 at 2.70 Å) [cube]"}, "lowest_mixture_of_other_formulas": [{"formula": "TiAu", "space_group": "Pmma", "share_of_atoms": 0.5, "formation_energy_eV_per_atom": -0.478, "structure_is_from": "the Materials Project"}, {"formula": "TiAuAl", "space_group": "P6_3/mmc", "share_of_atoms": 0.25, "formation_energy_eV_per_atom": -0.555, "structure_is_from": "the Materials Project"}, {"formula": "TiAu2", "space_group": "Cmcm", "share_of_atoms": 0.25, "formation_energy_eV_per_atom": -0.489, "structure_is_from": "our own calculations"}], "energy_above_that_mixture_meV_per_atom": 49}, "notes_on_the_results": {"notes": ["The magnetic order is undecided, since the lowest states are too close to rank with confidence."]}, "run_times": {"relaxation_and_ground_state": ["The learned potential PET-MAD, first guess at the structure, which DFT may not use (12 atoms): 11 s on 4 vCPUs (AMD EPYC).", "Our DFT code, r²SCAN single point, 9 runs (12 atoms): from 15 s (160 k-points, light settings) to 62 s (160 k-points, spin-polarised, light settings) on 4 vCPUs (Intel Xeon), summing to 5.3 min.", "Our DFT code, r²SCAN single point, 23 runs (spin-polarised): from 10 s (12 atoms, 240 k-points, light settings) to 1.7 min (48 atoms, 40 k-points, light settings) on 16 vCPUs (Intel Xeon), summing to 19 min.", "Our DFT code, r²SCAN relaxation, 3 runs (spin-polarised): from 38 s (12 atoms, 192 k-points, 9 steps) to 70 s (24 atoms, 120 k-points, 7 steps) on 16 vCPUs (Intel Xeon), summing to 2.9 min.", "Our DFT code, r²SCAN single point with band energies (12 atoms, 480 k-points, bands at 171 k-points, spin-polarised): 68 s on 16 vCPUs (Intel Xeon).", "Our DFT code, r²SCAN single point with density of states (12 atoms, 135 k-points, 1,080-point k-mesh for the density of states, spin-polarised): 28 s on 16 vCPUs (Intel Xeon).", "Our DFT code, r²SCAN+SOC single point with density of states (12 atoms, 135 k-points, 1,080-point k-mesh for the density of states): 86 s on 16 vCPUs (Intel Xeon).", "Together these used 6.9 vCPU-hours."]}}